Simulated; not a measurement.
{"formula": "KAgCeBr6", "space_group": "P-31c", "property": "relaxed structure and formation energy", "method": {"name": "r²SCAN+rVV10", "program": "dft", "known_error": "On compounds with a large volume per atom in our tests, it missed measured formation enthalpies by 0.06 eV per atom and volumes by 1.7% on average. Its competing phases and elements may have used any of our builds. Put on one zero, their energies agreed within 0.13 meV per atom in nine of ten, but about one magnetic run in fifty ended in another state."}, "notes": ["A learned potential took the relaxation's first steps, and DFT finished it. No distortion of lower symmetry was looked for, except any that an order of spins or orbitals brings, so the crystal may be unstable against one.", "The hull is built from a list of measured and predicted phases of these elements, in the same method. Most of those were relaxed by a learned potential and then loosely by DFT, which in a few left the potential's cell as it was.", "In our tests the cohesive energies of 22 transition metals missed by 0.4 eV per atom on average, and a compound carries its elements' errors in proportion.", "The formation energy is relative to bcc K, fcc Ag, fcc Ce and solid Br₂.", "Our list of phases has no other structure of this formula, so none was compared.", "r²SCAN leaves the 4f electron of trivalent Ce at the Fermi level, which can make an insulator a metal. A partly filled 4f shell has several states in r²SCAN, and a calculation can end in one that is up to 0.1 eV per atom above the lowest.", "r²SCAN+rVV10 puts Cu's and Ag's filled d levels too high, so such a compound's gap is typically 1 to 2 eV too narrow, and can close."], "caution": "Some of these results are doubtful; see the notes after them.", "structure": {"cell": {"a": 7.185, "c": 13.963}, "sites": [["K", "2b", 0, 0, 0], ["Ag", "2c", "1/3", "2/3", 0.25], ["Ce", "2d", "2/3", "1/3", 0.25], ["Br", "12i", 0.0055, 0.3672, 0.6321]], "relaxed_in": "r²SCAN+rVV10", "before_relaxation": {"source": "a calculated one from the Alexandria database", "space_group": "P-31c", "cell": {"a": 7.291, "c": 14.824}, "sites": [["K", "2b", 0, 0, 0], ["Ag", "2c", "1/3", "2/3", 0.25], ["Ce", "2d", "2/3", "1/3", 0.25], ["Br", "12i", 0.0091, 0.3667, 0.6386]]}}, "values": {"formation_energy_eV_per_atom": -1.507, "energy_above_hull_meV_per_atom": 32, "cohesive_energy_eV_per_atom": 3.43, "band_gap_eV": 0.71, "gap_is_direct": true, "least_direct_gap_eV": 0.71, "density_g_per_cm3": 4.08, "volume_Å3_per_atom": 34.68, "magnetic_order": "none", "dimensions_of_bonding": 3, "is_polar": false, "nearest_neighbours_Å": {"Ce–Br": 2.8, "Ag–Br": 2.85, "K–Br": 3.2}, "neighbours": {"K": "6 Br at 3.20 Å [KBr₆ octahedron]", "Ag": "6 Br at 2.85 Å [AgBr₆ octahedron, angles 84 to 96°]", "Ce": "6 Br at 2.80 Å [CeBr₆ octahedron, angles 86 to 96°]", "Br": "1 Ce at 2.80 Å, 1 Ag at 2.85 Å and 1 K at 3.20 Å"}, "lowest_mixture_of_other_formulas": [{"formula": "K2CeBr6", "space_group": "P2_1/c", "share_of_atoms": 0.5, "formation_energy_eV_per_atom": -1.9, "structure_is_from": "Alexandria"}, {"formula": "Ag3Br4", "space_group": "C2/m", "share_of_atoms": 0.259, "formation_energy_eV_per_atom": -0.397, "structure_is_by_analogy": true}, {"formula": "CeBr3", "space_group": "P6_3/m", "share_of_atoms": 0.148, "formation_energy_eV_per_atom": -2.185, "structure_is_from": "the Materials Project"}, {"formula": "CeBr4", "space_group": "I4_1/a", "share_of_atoms": 0.093, "formation_energy_eV_per_atom": -1.754, "structure_is_by_analogy": true}], "energy_above_that_mixture_meV_per_atom": 32}, "notes_on_the_results": {"notes": ["Through its 6 Br, Ag shares edges with 3 Ce. Through its 6 Br, Ce shares edges with 3 Ag. That count leaves out K.", "No moments survive from a start with parallel spins.", "The band gap is direct, at a point near k = (0.66, −0.32, 0.42). The conduction bands are as low at Γ, to within 0.01 eV. Here k is in the reciprocal axes of the conventional cell.", "Its Ce comes out tetravalent, with no moment, which is doubtful in a compound without N, O, F or Cl: in our tests Ce was trivalent in all 30 such compounds that had a gap and a measured structure, though most of their formulas ask for that. So the real crystal, if it exists, may have moments on Ce, and then a narrower gap or none, whatever the method's usual error."]}, "run_times": {"relaxation_and_ground_state": ["The learned potential PET-MAD, first guess at the structure, which DFT may not use (18 atoms): 11 s on 4 vCPUs (AMD EPYC).", "r²SCAN+rVV10 single point (18 atoms, 18 k-points, spin-polarised): 13 s on 4 vCPUs (AMD EPYC).", "r²SCAN+rVV10 single point, 2 runs (18 atoms): 8 s (75 k-points) and 11 s (96 k-points) on 16 vCPUs (Intel Xeon).", "r²SCAN+rVV10 relaxation (18 atoms, 48 k-points, 7 steps): 19 s on 16 vCPUs (Intel Xeon).", "r²SCAN+rVV10 single point with band energies, 3 runs (18 atoms, 48 k-points): from 6 s (bands at 16 k-points) to 24 s (bands at 41 k-points) on 16 vCPUs, summing to 37 s.", "Together these used 22 vCPU-minutes."]}}